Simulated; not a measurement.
{"formula": "C18H12N6O4Zn", "space_group": "C2", "property": "relaxed structure and formation energy", "method": {"name": "r²SCAN+rVV10", "program": "dft", "known_error": "On molecular and organic crystals with hydrogen in our tests, none with a Hubbard U, it put 14 formation energies 0.1 eV per atom below their measured enthalpies, and made volumes 5% too small, on average. Its competing phases and elements may have used one too. Put on one zero, their energies agreed within 0.13 meV per atom in nine of ten, but about one magnetic run in fifty ended in another state."}, "notes": ["The hull is built from a list of measured and predicted phases of these elements, in the same method. Most of those were relaxed by a learned potential and then loosely by DFT, which in a few left the potential's cell as it was.", "The formation energy leaves out zero-point energy, which matters with so much hydrogen.", "An organic compound can lie far above the hull and still keep, since its bonds change only over high barriers.", "The groups are judged by their atoms' distances, and leave out bonds to metals.", "A label such as C1 counts that element's sites, in the structure's order.", "The formation energy is relative to hcp Zn, graphite, O₂ molecules, N₂ molecules and H₂ molecules.", "Our list of phases has no other structure of this formula, so none was compared.", "The gap in r²SCAN+rVV10 is typically 20 to 30% too narrow, by our tests."], "structure": {"cell": {"a": 13.06, "b": 7.882, "c": 8.172, "beta": 94.35}, "sites": [["Zn", "2a", 0, -0.001, 0], ["C", "4c", 0.0907, 0.2446, 0.2424], ["C", "4c", 0.0887, 0.8967, 0.7168], ["C", "4c", 0.1166, 0.5906, 0.6458], ["C", "4c", 0.1183, 0.7614, 0.6012], ["C", "4c", 0.1314, 0.4655, 0.5309], ["C", "4c", 0.1404, 0.8066, 0.4428], ["C", "4c", 0.1469, 0.5144, 0.3709], ["C", "4c", 0.1545, 0.6835, 0.326], ["C", "4c", 0.1964, 0.3883, 0.1051], ["O", "4c", 0.0603, 0.8422, 0.8549], ["O", "4c", 0.0907, 0.0477, 0.6753], ["N", "4c", 0.1036, 0.1636, 0.1051], ["N", "4c", 0.148, 0.3874, 0.2479], ["N", "4c", 0.1714, 0.2539, 0.0174], ["H", "4c", 0.0385, 0.2057, 0.3318], ["H", "4c", 0.1013, 0.5569, 0.7701], ["H", "4c", 0.13, 0.3324, 0.5646], ["H", "4c", 0.1422, 0.9398, 0.4114], ["H", "4c", 0.1674, 0.7179, 0.2008], ["H", "4c", 0.2483, 0.4878, 0.0736]], "relaxed_in": "r²SCAN+rVV10", "before_relaxation": {"source": "a measured one from the Crystallography Open Database", "space_group": "C2", "cell": {"a": 13.664, "b": 7.862, "c": 8.231, "beta": 91.4}, "sites": [["Zn", "2a", 0, 0, 0], ["C", "4c", 0.0859, 0.2476, 0.2368], ["C", "4c", 0.0886, 0.8994, 0.7148], ["C", "4c", 0.1152, 0.5907, 0.6423], ["C", "4c", 0.1172, 0.762, 0.5982], ["C", "4c", 0.1299, 0.4653, 0.5298], ["C", "4c", 0.1395, 0.8049, 0.4406], ["C", "4c", 0.1451, 0.5131, 0.3691], ["C", "4c", 0.1521, 0.6799, 0.3224], ["C", "4c", 0.1976, 0.3755, 0.1063], ["O", "4c", 0.0618, 0.8447, 0.8541], ["O", "4c", 0.089, 0.048, 0.6718], ["N", "4c", 0.0981, 0.1653, 0.1033], ["N", "4c", 0.1457, 0.383, 0.2463], ["N", "4c", 0.1713, 0.2456, 0.0188], ["H", "4c", 0.0416, 0.2173, 0.3158], ["H", "4c", 0.1037, 0.5611, 0.7496], ["H", "4c", 0.1298, 0.3513, 0.5599], ["H", "4c", 0.1462, 0.9189, 0.4128], ["H", "4c", 0.1649, 0.7089, 0.2154], ["H", "4c", 0.2454, 0.4534, 0.0778]]}}, "values": {"formation_energy_eV_per_atom": -0.178, "energy_above_hull_meV_per_atom": 240, "cohesive_energy_eV_per_atom": 5.27, "band_gap_eV": 3.62, "gap_is_direct": false, "least_direct_gap_eV": 3.64, "density_g_per_cm3": 1.75, "volume_Å3_per_atom": 10.23, "magnetic_order": "none", "covalent_groups_of_non_metals_per_formula_unit": {"C9H6N3O2": 2}, "dimensions_of_bonding": 2, "is_polar": true, "nearest_neighbours_Å": {"C–H": 1.08, "C–O": 1.24, "C–N": 1.31, "C–C": 1.38, "Zn–O": 1.92}, "neighbours": {"Zn": "2 O at 1.92 Å and 2 N at 2.02 Å [ZnO₂N₂ tetrahedron, angles 100 to 116°]", "C1 and C9": "1 H at 1.08 Å and 2 N at 1.31 to 1.37 Å (N–C–N 109 to 111°)", "C2": "2 O at 1.24 and 1.29 Å (125° apart) and 1 C at 1.49 Å", "C3, C5, C6 and C8": "1 H at 1.08 to 1.09 Å and 2 C at 1.38 to 1.40 Å (C–C–C 118 to 121°)", "C4": "3 C (1 at 1.39, 1 at 1.40 and 1 at 1.49 Å)", "C7": "2 C at 1.39 Å and 1 N at 1.42 Å", "O1": "1 C at 1.29 Å and 1 Zn at 1.92 Å (C–O–Zn 119°)", "O2": "1 C at 1.24 Å", "N1": "1 C at 1.31 Å, 1 N at 1.38 Å (C–N–N 109°) and 1 Zn at 2.02 Å", "N2": "3 C (1 at 1.35, 1 at 1.37 and 1 at 1.42 Å)", "N3": "1 C at 1.31 Å and 1 N at 1.38 Å (C–N–N 106°)", "H1, H2, H3, H4, H5 and H6": "1 C at 1.08 to 1.09 Å"}, "lowest_mixture_of_other_formulas": [{"formula": "NH4CH2O2N", "space_group": "Ibam", "share_of_atoms": 0.402, "formation_energy_eV_per_atom": -0.731, "structure_is_from": "the Materials Project"}, {"formula": "C", "share_of_atoms": 0.366}, {"formula": "C3H6N6", "space_group": "P2_1/c", "share_of_atoms": 0.183, "formation_energy_eV_per_atom": -0.23}, {"formula": "ZnO", "space_group": "P6_3mc", "share_of_atoms": 0.049, "formation_energy_eV_per_atom": -1.665, "structure_is_from": "the Materials Project"}], "energy_above_that_mixture_meV_per_atom": 240}, "measured": ["Measured at an unlisted temperature: a = 13.664 Å, b = 7.862 Å, c = 8.231 Å and β = 91.40° (Yang et al., CrystEngComm, 2016; COD 7223179). The relaxed volume is 5.1% smaller. In the measured cell, the relaxed fractional coordinates put every atom but H within 0.10 Å of its measured place, and every H within 0.27 Å. A measured place of H is often rough, above all where it was found with X-rays, which hardly see H and put it too near the atom that it is bonded to.", "Measured: volume 10.78 Å³/atom (293 K, diffraction)."], "notes_on_the_results": {"notes": ["DFT reaches this structure both by itself and after a learned potential has taken the relaxation's first steps. No distortion of lower symmetry was looked for, except any that an order of spins or orbitals brings, so the crystal may be unstable against one.", "Its volume ends 5% smaller than in the measured structure from which it began. The calculation leaves out thermal and zero-point expansion.", "The strongest bonds, judged by their lengths, form layers, and the shortest contact between those is N–H at 2.48 Å. Between atoms other than H it is C–C at 3.06 Å.", "No moments survive from a start with parallel spins.", "The band gap is indirect, from the zone-boundary point k = (1, 0, 0) to the zone-boundary point k = (1, 0, −0.5). The least direct gap lies at a point near k = (0.97, 0, −0.19). Here k is in the reciprocal axes of the conventional cell."]}, "run_times": {"relaxation_and_ground_state": ["The learned potential PET-MAD, first guess at the structure, which DFT may not use (41 atoms): 26 s on 4 vCPUs (AMD EPYC).", "r²SCAN+rVV10 single point, 2 runs (41 atoms, 3×3×3 k-mesh, spin-polarised): 16 to 17 s each on 16 vCPUs (AMD EPYC).", "r²SCAN+rVV10 relaxation, 5 runs (41 atoms): from 9 s (24 k-points, 2 steps) to 40 s (3×3×3 k-mesh, 16 steps) on 16 vCPUs (AMD EPYC), summing to 1.9 min.", "r²SCAN+rVV10 single point with band energies, 2 runs (41 atoms, 24 k-points): 12 s (bands at 21 k-points) and 19 s (bands at 43 k-points) on 16 vCPUs (AMD EPYC).", "Together these used 49 vCPU-minutes."]}}